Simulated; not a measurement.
{"formula": "Ba2InBi3", "space_group": "Pnma", "property": "plasma frequency and Fermi velocity", "method": {"name": "r²SCAN+rVV10", "program": "The DFT code and BoltzTraP2 26.3.1", "known_error": "In our tests on 28 metals, its plasma frequencies missed the measured ones by 13% in the median and were mostly too high, most of all in the magnets Fe and FeSn, at 1.7 and 2.6 times the measured."}, "notes": ["BoltzTraP2 interpolated the bands from 816 irreducible k-points. The sums over the Fermi surface are at 300 K, without spin–orbit coupling. The plasma frequency is Drude's, unscreened. All electrons are taken to have one mean free path λ, which isn't calculated. Correlations that make electrons heavier are left out."], "values": {"plasma_frequency_eV": 1.31, "rms_fermi_velocity_1e5_m_per_s": 3.05, "resistivity_times_mean_free_path_1e-16_ohm_m2": 98.9, "lowest_plasma_frequency_eV": 0.98, "highest_plasma_frequency_eV": 1.65, "resistivity_times_mean_free_path_along_best_axis_1e-16_ohm_m2": 69.1, "resistivity_times_mean_free_path_along_worst_axis_1e-16_ohm_m2": 137}, "structure": {"cell": {"a": 7.936, "b": 5.083, "c": 21.924}, "sites": [["Ba", "4c", 0.1667, 0.25, 0.2132], ["Ba", "4c", 0.1814, 0.25, 0.4275], ["In", "4c", 0.4824, 0.25, 0.5621], ["Bi", "4c", 0.032, 0.25, 0.6534], ["Bi", "4c", 0.1562, 0.25, 0.815], ["Bi", "4c", 0.2221, 0.25, 0.0491]], "relaxed_in": "r²SCAN+rVV10", "starting_structure": "a calculated one from the Alexandria database"}, "ground_state": {"method": "r²SCAN+rVV10", "program": "dft", "energy_above_hull_meV_per_atom": 20, "magnetic_order": "none"}, "notes_on_the_results": {"notes": ["The plasma frequency is 1.65 eV along b, 1.20 along c and 0.98 along a, with a root mean square of 1.31. On their own k-mesh, these sums have 0.26 states per eV and atom at the Fermi level.", "The resistivity times λ is 69.1 × 10⁻¹⁶ Ω m² along b, 117 along c and 137 along a, with a harmonic mean of 98.9."]}, "run_times": {"this_property": ["r²SCAN+rVV10 single point with band energies, 9 runs (24 atoms, 48 k-points): from 15 s (bands at 27 k-points) to 4.4 min (bands at 816 k-points) on 16 vCPUs, summing to 15 min.", "BoltzTraP2, band interpolation and Boltzmann transport, 5 runs (24 atoms): from 3 s (11 bands, 27 irreducible k-points) to 8 s (12 bands, 816 irreducible k-points) on 4 vCPUs (AMD EPYC), summing to 22 s.", "Together these used 4.1 vCPU-hours."]}}